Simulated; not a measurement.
{"formula": "C20H15BrO3S", "space_group": "P2_1", "property": "effective masses", "method": {"name": "r²SCAN+rVV10 without spin–orbit coupling or phonons, as the bare bands' conductivity masses, averaged over each edge's carriers at 300 K", "program": "The DFT code and BoltzTraP2 26.3.1"}, "notes": ["A carrier's mass is the harmonic mean over directions.", "The distance to the next band is the least at one k-point, among the states within 0.1 eV of the edge.", "A density-of-states mass gives the effective density of states at 300 K, and can lie under the conductivity mass where a band isn't parabolic.", "Values are capped at 50 mₑ. A heavier mass is only rough, and the interpolation's noise can make it far too light.", "Coordinates of k are in the reciprocal axes of the conventional cell.", "The remaining notes are on the crystal's structure and ground state.", "In a crystal of molecules, the gap in r²SCAN+rVV10 was typically 35 to 45% narrower than by G₀W₀ in our tests."], "structure": {"cell": {"a": 8.772, "b": 7.337, "c": 13.533, "beta": 108.77}, "sites": [["C", "2a", 0.0066, 0, 0.3606], ["C", "2a", 0.0303, 0.9748, 0.2573], ["C", "2a", 0.0986, 0.4709, 0.8292], ["C", "2a", 0.1108, 0.4396, 0.9401], ["C", "2a", 0.162, 0.937, 0.0698], ["C", "2a", 0.1757, 0.5326, 0.5462], ["C", "2a", 0.1867, 0.944, 0.8877], ["C", "2a", 0.177, 0.6089, 0.2672], ["C", "2a", 0.2058, 0.9522, 0.2665], ["C", "2a", 0.2405, 0.9775, 0.9952], ["C", "2a", 0.2376, 0.4366, 0.3001], ["C", "2a", 0.2451, 0.9916, 0.1688], ["C", "2a", 0.2691, 0.763, 0.3058], ["C", "2a", 0.2807, 0.0032, 0.8295], ["C", "2a", 0.3895, 0.0652, 0.0419], ["C", "2a", 0.3908, 0.4171, 0.3719], ["C", "2a", 0.4226, 0.7429, 0.3777], ["C", "2a", 0.4296, 0.0896, 0.8754], ["C", "2a", 0.4844, 0.1203, 0.9823], ["C", "2a", 0.4835, 0.5707, 0.411], ["H", "2a", 0.0573, 0.6248, 0.2118], ["H", "2a", 0.0734, 0.8746, 0.8522], ["H", "2a", 0.1019, 0.6438, 0.5027], ["H", "2a", 0.1283, 0.5702, 0.9821], ["H", "2a", 0.1492, 0.4073, 0.5004], ["H", "2a", 0.1639, 0.3177, 0.27], ["H", "2a", 0.2149, 0.4933, 0.8186], ["H", "2a", 0.2171, 0.3561, 0.9769], ["H", "2a", 0.2722, 0.0476, 0.3272], ["H", "2a", 0.3025, 0.567, 0.5664], ["H", "2a", 0.3963, 0.0561, 0.5337], ["H", "2a", 0.402, 0.6892, 0.9818], ["H", "2a", 0.4389, 0.283, 0.3982], ["H", "2a", 0.495, 0.8627, 0.4079], ["H", "2a", 0.5005, 0.133, 0.8272], ["O", "2a", 0.0197, 0.8444, 0.0417], ["O", "2a", 0.1183, 0.014, 0.4418], ["O", "2a", 0.1474, 0.5052, 0.6441], ["S", "2a", 0.4256, 0.0971, 0.1745], ["Br", "2a", 0.202, 0.9768, 0.6825]], "relaxed_in": "r²SCAN+rVV10", "starting_structure": "a measured one from the Crystallography Open Database"}, "values": {"electron_mass_mₑ": 46, "electron_masses_by_direction_mₑ": {"along b": 28, "at 12° from c": 50, "at 12° from the normal to the bc plane": "over 50"}, "electron_density_of_states_mass_mₑ": 21, "effective_density_of_conduction_states_at_300_K_per_cm3": 2.5e+21, "conduction_bottom_at": "zone-boundary point k = (0.5, 0.5, −0.5)", "distance_to_the_next_conduction_band_eV": 0.0, "hole_mass_mₑ": 11, "hole_masses_by_direction_mₑ": {"along a": 5.6, "along b": 10, "normal to the ab plane": "over 50"}, "hole_density_of_states_mass_mₑ": 7.6, "effective_density_of_valence_states_at_300_K_per_cm3": 5.3e+20, "valence_top_at": "zone-boundary point k = (0, 0, 0.5)", "distance_to_the_next_valence_band_eV": 0.0}, "ground_state": {"method": "r²SCAN+rVV10", "program": "dft", "energy_above_hull_meV_per_atom": 237, "magnetic_order": "none"}, "notes_on_the_results": {"notes": ["The conduction band comes within 0.02 eV of its bottom at the zone-boundary point k = (0, 0, 0.5) too.", "Electrons, whose edge lies at the zone-boundary point k = (0.5, 0.5, −0.5): 27.8 mₑ along b, 49.5 at 12° from c and 110 at 12° from the normal to the bc plane, with a harmonic mean of 46.1. Their band comes within 0.02 eV of that edge at the zone-boundary point k = (0, 0, 0.5), where the gap counts as direct. Their density-of-states mass, with all bands and valleys, is 21.4 mₑ. Two bands meet at the edge, to within 5 meV.", "Holes, whose edge lies at the zone-boundary point k = (0, 0, 0.5): 5.62 mₑ along a, 10.5 along b and 1200 normal to the ab plane, with a harmonic mean of 11.0. Their density-of-states mass, with all bands and valleys, is 7.62 mₑ. At the edge's own wavevector, the next band lies 0.19 eV lower. Among the states within 0.1 eV of the edge, that vertical distance falls to zero."], "on_the_method": {"known_error": "We have no test on crystals of molecules or on bands as narrow as its electrons' and holes', whose masses depend strongly on the functional, and whose real carriers often hop as small polarons."}}, "run_times": {"this_property": ["r²SCAN+rVV10 single point with band energies, 6 runs (80 atoms, 12 k-points): from 9 s (bands at 2 k-points) to 2.2 min (bands at 320 k-points) on 16 vCPUs (AMD EPYC), summing to 6.3 min.", "BoltzTraP2, band interpolation and Boltzmann transport (80 atoms, 7 bands, 159 irreducible k-points): 4 s on 4 vCPUs (AMD EPYC).", "Together these used 1.7 vCPU-hours."]}}